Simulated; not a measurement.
{"formula": "NbNiSi2", "space_group": "P4/nmm", "property": "magnetic moments under pressure", "method": {"name": "r²SCAN, from cells of slightly less and more volume with the shape and atoms relaxed, at 0 K", "program": "dft", "known_error": "In our tests of r²SCAN on three strongly magnetic metals, the net moment's fall with pressure was within 12% of the measured one in two of them, but three times too small in YFe₂, and in 29 crystals whose d ln m/d ln V was 1 or more, another meta-GGA found no magnetic order in half, and typically differed by a factor of two in the rest."}, "notes": ["The remaining notes are on the crystal's structure and ground state.", "r²SCAN can give a metal moments that are too large, or that the real one lacks, and can choose the wrong order."], "caution": "The crystal's structure or ground state is in some doubt; see the notes after the results.", "structure": {"origin_choice": 2, "cell": {"a": 3.559, "c": 8.672}, "sites": [["Nb", "2c", 0.25, 0.25, 0.2706], ["Ni", "2a", 0.75, 0.25, 0], ["Si", "2b", 0.75, 0.25, 0.5], ["Si", "2c", 0.25, 0.25, 0.8326]], "relaxed_in": "r²SCAN", "starting_structure": "a calculated one from the Alexandria database"}, "values": {"log_moment_slope_with_log_volume": 0.22, "hydrostatic_bulk_modulus_GPa": 183}, "ground_state": {"method": "r²SCAN", "program": "dft", "energy_above_hull_meV_per_atom": 29, "magnetic_order": "antiferromagnetic", "kind_of_order_is_decided_in_this_method": false}, "notes_on_the_results": {"notes": ["With 2% less and more volume (steps of 0.02 in ln V), and the shape and atoms relaxed, in the same magnetic order, the pressure changes by +3.82 and −3.50 GPa, which is a bulk modulus of 183 GPa. Each 1% of volume changes a by 0.30% and c by 0.41%.", "The integral of the spin density's size, which is 0.16 μB per atom, changes by −0.48% when squeezed and by +0.40% when stretched, so d ln m/d ln V is 0.22.", "The remaining notes are on the crystal's structure and ground state.", "The magnetic order is undecided, since the lowest states are too close to rank with confidence."]}, "run_times": {"this_property": ["r²SCAN relaxation in a fixed cell, 5 runs (16 atoms, 392 k-points, spin-polarised): from 12 s (1 step) to 27 s (4 steps) on 16 vCPUs (AMD EPYC), summing to 96 s."]}}